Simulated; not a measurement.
{"formula": "ThAu2Ge2", "space_group": "I4/mmm", "property": "electron–phonon coupling and superconductivity", "method": {"name": "An attempt at harmonic phonons and their coupling to the electrons by linear response in r²SCAN, without spin–orbit coupling", "program": "dft", "known_error": "In our tests, several metals that have been made had an imaginary phonon in PBEsol, and of the 48 that didn't, three had one in r²SCAN."}, "structure": {"cell": {"a": 4.454, "c": 10.298}, "sites": [["Th", "2a", 0, 0, 0], ["Au", "4d", 0, 0.5, 0.25], ["Ge", "4e", 0, 0, 0.3831]], "relaxed_in": "r²SCAN", "starting_structure": "a calculated one from the Materials Project"}, "values": {"electron_phonon_coupling_lambda": null, "superconducting_temperature_K": null}, "ground_state": {"method": "r²SCAN", "program": "dft", "energy_above_hull_meV_per_atom": 72, "magnetic_order": "none"}, "notes_on_the_results": {"notes": ["No value is given. In r²SCAN it has an imaginary harmonic phonon, of 6.0i meV at Γ. The crystal may distort, or be held by its atoms' own motion, or the functional may be wrong. Over the two modes of that frequency, Ge has 60% of the atoms' mean square displacement and Au 40%. That displacement is 100% in the plane of a and b. Of the mean square motion between Ge and its nearest neighbours (Au and Ge), nearly all is across the bonds. Spin–orbit coupling is left out, which may matter with Th and Au."]}, "run_times": {"this_property": ["r²SCAN single point, 2 runs (5 atoms): 5 s (75 k-points) and 21 s (864 k-points) on 4 vCPUs (Intel Xeon).", "r²SCAN relaxation (5 atoms, 400 k-points, 2 steps): 19 s on 4 vCPUs (Intel Xeon).", "r²SCAN DFPT electron–phonon coupling with its ground state, Boltzmann resistivity and Eliashberg equations, stopped early after an imaginary phonon (5 atoms, 432 k-points, 16-point q-mesh): 1.8 min on 60 vCPUs (Intel Xeon).", "Together these used 1.8 vCPU-hours."]}}